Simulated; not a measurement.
{"formula": "Ca3CoIn3Sn2", "space_group": "P-62m", "property": "Bader charges", "method": {"name": "r²SCAN, with Bader's analysis of the density", "program": "our DFT code", "known_error": "In our tests on over 100 crystals, our DFT code's and VASP's mean charges of an element differed by 0.01 e in the median, and by about 0.3 e at most, in perchlorates, where our DFT code's match a calculation with all the electrons."}, "notes": ["A Bader charge is not an oxidation state: in a salt it's usually smaller, and in an alloy it also counts how the atoms share the space.", "Our own script averages the atoms' charges, and gives any maximum of the density on a bond between two like atoms of a non-metal or metalloid to those atoms.", "Electrons between the atoms, as in an electride, count as an atom's unless the density has a maximum there.", "The values leave out spin–orbit coupling.", "The remaining notes are on the crystal's structure and ground state.", "r²SCAN puts the magnetic metals Cr, Fe and Co too low in energy beside many of their compounds, so one that has been made can seem unstable, most of all where that element is among its competing phases."], "caution": "The crystal's structure or ground state is in some doubt; see the notes after the results.", "structure": {"cell": {"a": 8.078, "c": 3.939}, "sites": [["Ca", "3f", 0.3857, 0, 0], ["Co", "1a", 0, 0, 0], ["In", "3g", 0.7661, 0, 0.5], ["Sn", "2d", "1/3", "2/3", 0.5]], "relaxed_in": "r²SCAN", "starting_structure": "a calculated one from the Alexandria database"}, "values": {"mean_charges_e": {"Ca": 1.33, "Co": -0.68, "In": -0.22, "Sn": -1.33}, "mean_basin_volumes_Å3": {"Ca": 14.6, "Co": 19.2, "In": 27.7, "Sn": 38.3}}, "ground_state": {"method": "r²SCAN", "program": "our DFT code", "energy_above_hull_meV_per_atom": 121, "magnetic_order": "antiferromagnetic"}, "notes_on_the_results": {"notes": ["The remaining notes are on the crystal's structure and ground state.", "Only some starts reach its moments, and DFT often gives such a metal moments that the real one lacks, so this one's may not be real."]}, "run_times": {"this_property": ["Our DFT code, r²SCAN single point with Bader charges (18 atoms, 200 k-points, spin-polarised): 2.0 min on 16 vCPUs (Intel Xeon)."]}}